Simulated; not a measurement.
{"formula": "La2Pd4SbAs3", "space_group": "P-4m2", "property": "electric field gradients and quadrupole couplings", "method": {"name": "r²SCAN", "program": "dft", "known_error": "In our tests on 74 crystals, 83 quadrupole couplings of various elements lay typically 10% from the measured ones, and within 25% four times in five, though small ones can be far off."}, "notes": ["The gradients are for atoms at rest. Vzz is the tensor's principal value of largest size. A coupling is the size of eQVzz/h, for the isotope's tabulated quadrupole moment Q (Stone, IAEA, INDC(NDS)-0833, 2021). A site's number counts its element's sites in the structure's order.", "Spin–orbit coupling is left out, which can move the gradients at and beside Sb. In our tests it moved some heavy elements' by next to nothing, and Bi's in Bi₂Se₃ by over half."], "caution": "Some of these results are doubtful; see the notes after them.", "values": {"sites": {"La": {"Vzz_1e21_V_per_m2": 1.54, "asymmetry": 0.93, "isotope": "139La", "quadrupole_coupling_size_MHz": 7.69, "highest_NQR_line_MHz": 1.49}, "Pd1": {"Vzz_1e21_V_per_m2": null}, "Pd2": {"Vzz_1e21_V_per_m2": null}, "Pd3": {"Vzz_1e21_V_per_m2": null}, "Sb": {"Vzz_1e21_V_per_m2": -19.0, "asymmetry": 0.0, "isotope": "121Sb", "quadrupole_coupling_size_MHz": 249, "highest_NQR_line_MHz": 74.7}, "As1": {"Vzz_1e21_V_per_m2": -13.2, "asymmetry": 0.0, "Vzz_axis": "along c", "isotope": "75As", "quadrupole_coupling_size_MHz": 99.5, "highest_NQR_line_MHz": 49.8}, "As2": {"Vzz_1e21_V_per_m2": 1.59, "asymmetry": 0.04, "Vzz_axis": "along c (towards a neighbouring Pd)", "isotope": "75As", "quadrupole_coupling_size_MHz": 12.0, "highest_NQR_line_MHz": 5.98}}}, "structure": {"cell": {"a": 4.471, "c": 10.28}, "sites": [["La", "2g", 0, 0.5, 0.236], ["Pd", "1a", 0, 0, 0], ["Pd", "1b", 0.5, 0.5, 0], ["Pd", "2g", 0, 0.5, 0.6335], ["Sb", "1c", 0.5, 0.5, 0.5], ["As", "1d", 0, 0, 0.5], ["As", "2g", 0, 0.5, 0.8732]], "relaxed_in": "r²SCAN", "starting_structure": "a calculated one from the Alexandria database"}, "ground_state": {"method": "r²SCAN", "program": "dft", "energy_above_hull_meV_per_atom": 47, "magnetic_order": "none"}, "notes_on_the_results": {"notes": ["In 10²¹ V/m², Vzz comes out as +1.35 (asymmetry 0.00) at Pd1, +1.36 (asymmetry 0.00) at Pd2 and −2.61 (asymmetry 0.25) at Pd3. That isn't given as a value, since it's what is left of large parts that cancel, on which our codes have disagreed.", "By Löwdin's projections, As1's p orbital along the axis of Vzz holds 1.33 electrons, and the two across it 1.11 each on average; As2's p orbital along the axis of Vzz holds 1.23 electrons, and the two across it 1.26 each on average. These counts move charge from anions to cations, so they compare only between sites with like neighbours, and to about 0.03 electron. In our tests such counts followed large changes of a gradient, but not always those of about 10%.", "At La and Sb, a coarser mesh of k-points may change the gradient by up to a quarter, or by 0.04 × 10²¹ V/m² where it is small.", "Where the asymmetry is near 1, Vzz's sign and axis say little."]}, "run_times": {"this_property": ["r²SCAN single point with electric field gradients, 2 runs (10 atoms): 24 s (968 k-points) and 31 s (1,960 k-points) on 16 vCPUs.", "r²SCAN single point (10 atoms, 432 k-points): 55 s on 4 vCPUs (AMD EPYC).", "Together these used 18 vCPU-minutes."]}}